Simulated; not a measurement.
{"property": "formation energy and charge levels of a defect in a 2D semiconductor or insulator", "host": "monolayer SnS₂ (1T)", "formula": "SnS2", "defect": "an adatom of Si", "symbol": "Si_ad", "series": ["Adatoms on monolayer SnS₂, with what is put in changing", "Monolayers with Si as an adatom, with the host changing"], "method": "Plane-wave PAW DFT in our DFT code, on a free-standing monolayer that repeats only in its plane, with no symmetry and no vibrations. r²SCAN+rVV10 made 107 rough relaxations in a cell of 36 sites at one k-point, from different sites, remade bonds, random moves and net spins, and from the lowest neutral shapes among 120 relaxations in the learned potential PET-MAD and in another. r²SCAN+rVV10 relaxed the lowest few at each charge in the main cell of 108 sites at Γ, and HSE06, which has no dispersion here, relaxed the lowest few of those, and each charge's shape at the next. r²SCAN+rVV10 also tried HSE06's lowest. rev-vdW-DF2 relaxed only r²SCAN+rVV10's lowest, or failing that HSE06's. Each of these three functionals has its own lattice, which is held. Forces were brought under 0.025 eV/Å. The charges from −2 to +2 were tried. The screened hybrid is a single point on HSE06's structure. It is r²SCAN with a share of exact exchange that follows the sheet's calculated screening, from 13% at short range to 100% at long range. Spin–orbit coupling is only in the values that name it, which are single points with any moment along the normal. Each listed charge's lowest state in the main cell was tested by our DFT code's search for lower electronic states. A charged cell is corrected to a lone defect by our own form of the dielectric-slab correction (after Komsa and others, Phys. Rev. X 4, 031044), with r²SCAN+rVV10's static polarisabilities and the far atoms' potentials. The large cell has 192 sites.", "lab_check_and_known_error": "This kind missed its lab check for levels, sites and ionisation energies, and passed it for the type of doping. The levels were measured by tunnelling in Mo and W dichalcogenides on substrates, while these sheets are free, and are themselves uncertain by 0.1 to 0.35 eV. With spin–orbit shifts added, HSE06's one-electron levels missed 21 measured depths by 0.30 eV on average (14% of the gap, against a mark of 10%), mostly by being shallower, and ordered 87% of clearly different pairs rightly. Its charge transition levels missed 12 by 0.29 eV (15%), the screened hybrid's by 0.27 (14%), and both ordered only 55% rightly. HSE06 had the measured type of doping in 24 of 26 cases, and the site, shape or spin in 10 of 14, some of them measured on thicker crystals, and two hosts' ionisation energies missed by 3% on average. Before doubtful measurements were set aside those were 25 of 29, 10 of 15 and, for three hosts, 6%. No formation energy was checked against a measurement. In r²SCAN+rVV10, and mostly in Mo and W dichalcogenides, a cell about twice as large moved formation energies and levels by 0.02 eV on average (under 1% of the mean energy or gap), though a shallow carrier's can move by 0.2. In that functional VASP repeated 49 formation energies to 0.02 eV on average (0.7% of their mean size), and 99 levels to under 0.01 eV (0.3% of the gap). In 59 cases from across this kind, a search with three times the starts found an HSE06 state that was over 0.1 eV lower (4% of a typical gap) at 10 of 195 charges, by up to 0.85 eV, though at none in a Mo or W dichalcogenide.", "definitions": "A defect counts as named while its guests stay near their sites and no other atom leaves its own by most of a bond. Other defects of the same atoms, such as swaps, weren't searched in full. Charge transition levels are thermodynamic, between the lowest shapes and spins found at each charge, and include the weakly screened energy of charging a sheet in vacuum. Of the band gaps, only the screened hybrid's and G₀W₀'s have that energy too, so a level just beyond another method's edge (a negative depth) can be inside a free sheet's gap. The screened hybrid's depths can be a few tenths of an eV too large, as its gap is mostly wider than G₀W₀'s and lacks spin–orbit coupling. A substrate or a dielectric would narrow the gap, and make donors and acceptors shallower. A carrier spreads over the cell if its mean weight on the outer half of the atoms is over 60% of that on all. A charge that is only such a carrier isn't counted, and a method that doesn't hold a charge has no value for its levels. A defect that is positive at mid-gap acts as a donor, and one that is negative as an acceptor, while a neutral one may still be a deep trap. There two charges are given where a level lies within 0.1 eV, and a neutral defect's spread carrier counts as given up. The screening length is 2π times the in-plane polarisability. One-electron levels are Kohn–Sham eigenvalues above that method's valence band, aligned by the far atoms with no charge correction. They're among the ten bands on either side of the last filled one, less those that spread over the cell. Without spin or spin–orbit coupling each holds two electrons. HSE06's solid reservoirs have r²SCAN+rVV10's cells, which are scaled to its own minimum unless they hold layers, chains or molecules. In a limit that is rich in one of the host's elements, the monolayer sets the other's, and no further compound is considered. A method in which the monolayer is unstable against its elements has no such limits. Heights count from the bent sheet, and nearest atoms are in Å from the defect's middle, with z along the normal. Moments are Hirshfeld's. A small v is a vacancy.", "notes": ["In HSE06 and r²SCAN+rVV10 neutral Si_ad is metastable, since the same atoms are lower as another defect, which is described at the end. No barrier between them was calculated, and no other neutral value is of that form.", "Si_ad(0) is counted, in r²SCAN+rVV10 and the runs that start from it, with another shape. There: One Si lies 1.36 Å beyond the sheet's outer plane of atoms, in line with a site of S on the sheet's far side along the normal, with 3 S at 2.34 Å.", "The charge +3 wasn't tried, and may be stable too.", "In the screened hybrid the charge -2 is stable over less than 0.15 eV, which is within the method's error."], "host_values": {"lattice_constants_Å": {"HSE06": [3.66], "r²SCAN+rVV10": [3.655], "rev-vdW-DF2": [3.683]}, "bonds_in_HSE06_Å": {"Sn–S": [2.56]}, "band_gap_eV": {"HSE06": 2.52, "screened hybrid": 3.58, "r²SCAN+rVV10": 1.95, "rev-vdW-DF2": 1.48, "r²SCAN+rVV10 with spin–orbit coupling": 1.96, "G₀W₀ from r²SCAN, on HSE06's structure": 3.38}, "valence_band_from_the_vacuum_eV": {"HSE06": -7.44, "screened hybrid": -8.03, "r²SCAN+rVV10": -7.11, "rev-vdW-DF2": -6.95, "r²SCAN+rVV10 with spin–orbit coupling": -7.11}, "static_screening_length_in_r²SCAN+rVV10_Å": 46.2, "carriers_trapped_by_the_perfect_sheet": {"about": "In the same cells and methods, the sheet with no defect was searched for a pair of holes or of electrons that traps itself, from joined atoms and broken bonds, and in HSE06 for a single carrier, from a few distortions. A positive depth means that they are lower trapped than in the band, and a negative one that the state is metastable. No barrier to trapping was calculated, and none of this was checked against a measurement.", "states": [{"carriers": "two holes", "structure_in_HSE06": "Of the host's atoms, these have drawn together: S–S from 3.66 to 2.11 Å. Of the host's atoms, these have drawn apart: S–Sn from 2.56 to 3.73 Å and S–Sn from 2.56 to 3.74 Å. The sheet bends by 0.2 Å across the cell.", "transition": "(+2/0)", "above_the_valence_band_eV": {"HSE06": 0.08, "screened hybrid": 0.51, "r²SCAN+rVV10": -0.37}}]}, "formation_energy_eV_per_formula_unit": {"HSE06": -1.36, "r²SCAN+rVV10": -1.38, "rev-vdW-DF2": -1.11}}, "formation_energy_when_neutral_eV": {"caution": "Some of these results are doubtful; see the notes after them.", "from diamond-structure Si": {"HSE06": 1.96, "r²SCAN+rVV10": 1.88, "rev-vdW-DF2": 1.12, "r²SCAN+rVV10 in the large cell": 1.97}, "notes_on_the_results": {"caution": ["The defect overlaps its images, so this value depends on the cell's size. In r²SCAN+rVV10 it moves by +0.23 eV from Γ to the zone's boundary. At the charge 0, r²SCAN+rVV10 has another shape or spin than HSE06, and rev-vdW-DF2 starts from that. At the charge 0 the same atoms were 1.5 eV lower as another defect, in HSE06, which isn't counted."]}}, "energy_released_as_the_free_neutral_atom_joins_the_sheet_eV": {"HSE06": 2.61, "r²SCAN+rVV10": 2.93, "rev-vdW-DF2": 3.5, "r²SCAN+rVV10 in the large cell": 2.84}, "charge_with_the_Fermi_level_at_mid_gap": {"HSE06": "+2 or +1", "screened hybrid": "+1", "r²SCAN+rVV10": "+1", "rev-vdW-DF2": "+1"}, "charges_stable_within_the_gap": {"HSE06": [2, 1, 0], "screened hybrid": [2, 1, 0, -1, -2]}, "charge_transition_levels": [{"transition": "(+2/+1)", "caution": "Some of these results are doubtful; see the notes after them.", "from_the_vacuum_eV": {"HSE06": -6.21, "screened hybrid": -6.38, "r²SCAN+rVV10": -7.17, "rev-vdW-DF2": -7.3, "r²SCAN+rVV10 with spin–orbit coupling": -7.17, "r²SCAN+rVV10 in the large cell": -7.13}, "above_the_valence_band_eV": {"HSE06": 1.24, "screened hybrid": 1.65, "r²SCAN+rVV10": -0.06, "rev-vdW-DF2": -0.36, "r²SCAN+rVV10 with spin–orbit coupling": -0.06, "r²SCAN+rVV10 in the large cell": -0.01}, "below_the_conduction_band_eV": {"HSE06": 1.29, "screened hybrid": 1.94, "r²SCAN+rVV10": 2.01, "rev-vdW-DF2": 1.84, "r²SCAN+rVV10 with spin–orbit coupling": 2.02, "r²SCAN+rVV10 in the large cell": 1.97}, "notes_on_the_results": {"caution": ["At the charge +1 the adatom has sunk in and pushed the atom under it towards the other face, nearly as a split interstitial, so this level may join two forms. At the charge +1 the same atoms were 0.8 eV lower as another defect, in r²SCAN+rVV10's rough search, though against the neutral state the counted one then gained most of that in the main cell."]}}, {"transition": "(+1/0)", "caution": "Some of these results are doubtful; see the notes after them.", "from_the_vacuum_eV": {"HSE06": -5.67, "screened hybrid": -5.65, "r²SCAN+rVV10": -5.0, "rev-vdW-DF2": -5.34, "r²SCAN+rVV10 with spin–orbit coupling": -4.99, "r²SCAN+rVV10 in the large cell": -4.96}, "above_the_valence_band_eV": {"HSE06": 1.77, "screened hybrid": 2.38, "r²SCAN+rVV10": 2.11, "rev-vdW-DF2": 1.6, "r²SCAN+rVV10 with spin–orbit coupling": 2.12, "r²SCAN+rVV10 in the large cell": 2.16}, "below_the_conduction_band_eV": {"HSE06": 0.75, "screened hybrid": 1.21, "r²SCAN+rVV10": -0.16, "rev-vdW-DF2": -0.12, "r²SCAN+rVV10 with spin–orbit coupling": -0.16, "r²SCAN+rVV10 in the large cell": -0.2}, "notes_on_the_results": {"caution": ["At the charge +1 the adatom has sunk in and pushed the atom under it towards the other face, nearly as a split interstitial, so this level may join two forms. At the charge 0, r²SCAN+rVV10 has another shape or spin than HSE06, and rev-vdW-DF2 starts from that. At the charge +1 the same atoms were 0.8 eV lower as another defect, in r²SCAN+rVV10's rough search, though against the neutral state the counted one then gained most of that in the main cell. At the charge 0 the same atoms were 1.5 eV lower as another defect, in HSE06, which isn't counted."]}}, {"transition": "(0/-1)", "caution": "Some of these results are doubtful; see the notes after them.", "from_the_vacuum_eV": {"HSE06": -4.9, "screened hybrid": -4.86, "r²SCAN+rVV10": -4.57, "rev-vdW-DF2": -4.75, "r²SCAN+rVV10 with spin–orbit coupling": -4.58, "r²SCAN+rVV10 in the large cell": -4.63}, "above_the_valence_band_eV": {"HSE06": 2.55, "screened hybrid": 3.16, "r²SCAN+rVV10": 2.54, "rev-vdW-DF2": 2.19, "r²SCAN+rVV10 with spin–orbit coupling": 2.53, "r²SCAN+rVV10 in the large cell": 2.48}, "below_the_conduction_band_eV": {"HSE06": -0.02, "screened hybrid": 0.42, "r²SCAN+rVV10": -0.59, "rev-vdW-DF2": -0.71, "r²SCAN+rVV10 with spin–orbit coupling": -0.57, "r²SCAN+rVV10 in the large cell": -0.53}, "notes_on_the_results": {"caution": ["The defect overlaps its images, so this value depends on the cell's size. In r²SCAN+rVV10 it moves by -0.16 eV from Γ to the zone's boundary. At the charge -1 the adatom has sunk in and pushed the atom under it towards the other face, nearly as a split interstitial, so this level may join two forms. At the charge 0, r²SCAN+rVV10 has another shape or spin than HSE06, and rev-vdW-DF2 starts from that. At the charge -1 the carrier is lower when spread over the cell in r²SCAN+rVV10, where a higher state that holds it is counted. At the charge 0 the same atoms were 1.5 eV lower as another defect, in HSE06, which isn't counted. At the charge -1 the same atoms were 1.0 eV lower as another defect, in r²SCAN+rVV10's rough search, which may be this same form."]}}, {"transition": "(-1/-2)", "caution": "Some of these results are doubtful; see the notes after them.", "from_the_vacuum_eV": {"HSE06": -4.55, "screened hybrid": -4.56, "r²SCAN+rVV10": -4.49, "rev-vdW-DF2": -4.75, "r²SCAN+rVV10 with spin–orbit coupling": -4.49, "r²SCAN+rVV10 in the large cell": -4.5}, "above_the_valence_band_eV": {"HSE06": 2.89, "screened hybrid": 3.47, "r²SCAN+rVV10": 2.62, "rev-vdW-DF2": 2.2, "r²SCAN+rVV10 with spin–orbit coupling": 2.62, "r²SCAN+rVV10 in the large cell": 2.62}, "below_the_conduction_band_eV": {"HSE06": -0.37, "screened hybrid": 0.12, "r²SCAN+rVV10": -0.67, "rev-vdW-DF2": -0.71, "r²SCAN+rVV10 with spin–orbit coupling": -0.67, "r²SCAN+rVV10 in the large cell": -0.66}, "notes_on_the_results": {"caution": ["At the charges -1 and -2 the adatom has sunk in and pushed the atom under it towards the other face, nearly as a split interstitial, so this isn't a plain adatom's value. At the charge -1 the carrier is lower when spread over the cell in r²SCAN+rVV10, where a higher state that holds it is counted. At the charge -1 the same atoms were 1.0 eV lower as another defect, in r²SCAN+rVV10's rough search, which may be this same form."]}}], "agreement_of_the_methods": "HSE06, r²SCAN+rVV10 and rev-vdW-DF2 agree on the sign of the formation energy from the elements, and span 0.84 eV, or 43% of the largest. HSE06, screened hybrid, r²SCAN+rVV10 and rev-vdW-DF2 agree on its charge at mid-gap, though a level lies close to there. From the vacuum, the 4 functionals' (+2/+1) levels span 1.09 eV, or 43% of HSE06's gap. From the vacuum, the 4 functionals' (+1/0) levels span 0.67 eV, or 27% of HSE06's gap. From the vacuum, the 4 functionals' (0/-1) levels span 0.33 eV, or 13% of HSE06's gap. From the vacuum, the 4 functionals' (-1/-2) levels span 0.26 eV, or 10% of HSE06's gap.", "states": [{"charge": 2, "method": "HSE06", "net_spin_μB": 0, "structure": "One Si lies 1.42 Å beyond the sheet's outer plane of atoms, in line with a site of S on the sheet's far side along the normal, with 3 S at 2.35 Å. Of the host's atoms, these have drawn apart: S–Sn from 2.56 to 3.02 Å (×2) and S–Sn from 2.56 to 3.03 Å.", "Bader_charges_e": ["Si +1.30"], "one_electron_levels_in_the_gap_eV": {"HSE06": ["0.23: filled, 53% on S, 42% on Si, 5% on Sn", "2.30: empty, 62% on S, 34% on Sn"], "r²SCAN+rVV10 with spin–orbit coupling": ["0.15 (×2): filled", "1.71 (×2): empty"]}, "charge_correction_eV": 2.45, "nearest_atoms": ["Si 0.00 0.00 2.90", "S 0.00 -1.96 1.60", "S 1.70 1.00 1.61", "S -1.70 1.00 1.61", "Sn 1.84 -1.04 0.02", "Sn -1.85 -1.04 0.02", "Sn 0.00 2.15 0.03"]}, {"charge": 1, "method": "HSE06", "net_spin_μB": 1, "structure": "One Si lies 0.22 Å beyond the sheet's outer plane of atoms, in line with a site of Sn along the normal, with 3 S at 2.28 Å and 1 Sn at 2.52 Å. Of the host's atoms, these have drawn apart: S–Sn from 2.56 to 3.41 Å (×3).", "largest_moments_μB": ["Si 0.38", "S 0.12", "S 0.12", "S 0.12"], "Bader_charges_e": ["Si +1.42"], "one_electron_levels_in_the_gap_eV": {"HSE06": ["0.38: up, filled, 67% on S, 20% on Sn, 13% on Si", "1.88: up, filled, 58% on S, 32% on Si, 10% on Sn", "0.47: down, filled, 66% on S, 21% on Sn, 12% on Si"], "r²SCAN+rVV10 with spin–orbit coupling": ["0.09 (×2): filled", "1.68: filled", "1.75: empty"]}, "charge_correction_eV": 0.63, "nearest_atoms": ["Si 0.00 0.00 1.57", "S 1.97 -1.14 1.59", "S -1.97 -1.14 1.59", "S 0.00 2.28 1.59", "Sn 0.00 0.00 -0.94"], "next_states_found": [{"higher_by_eV": {"HSE06": 0.01}, "net_spin_μB": 1, "structure": "One Si lies 1.37 Å beyond the sheet's outer plane of atoms, in line with a site of S on the sheet's far side along the normal, with 3 S at 2.35 Å."}]}, {"charge": 0, "method": "HSE06", "net_spin_μB": 0, "structure": "One Si lies 0.70 Å beyond the sheet's outer plane of atoms, in line with a site of Sn along the normal, with 3 S at 2.52 and 2.54 (×2) Å and 1 Sn at 2.58 Å. Of the host's atoms, these have drawn apart: S–Sn from 2.56 to 3.24 Å (×3).", "Bader_charges_e": ["Si +0.83"], "one_electron_levels_in_the_gap_eV": {"HSE06": ["0.64: filled, 56% on S, 23% on Si, 21% on Sn", "1.12: filled, 72% on S, 19% on Si, 9% on Sn"], "r²SCAN+rVV10 with spin–orbit coupling": ["0.20 (×2): filled", "1.58 (×2): filled"]}, "nearest_atoms": ["Si 0.00 0.00 2.22", "S 2.14 -1.24 1.73", "S -2.15 -1.24 1.72", "S 0.00 2.49 1.72", "Sn -0.01 0.01 -0.36"], "next_states_found": [{"higher_by_eV": {"HSE06": 0.07}, "net_spin_μB": 0, "structure": "One Si lies 1.36 Å beyond the sheet's outer plane of atoms, in line with a site of S on the sheet's far side along the normal, with 3 S at 2.34 Å."}, {"higher_by_eV": {"HSE06": 0.14}, "net_spin_μB": 0, "structure": "One S lies 1.19 Å outwards and 0.43 Å sideways from a site of S, with 2 Sn at 2.41 and 2.47 Å. From it, that site's other neighbours are 1 Sn at 3.42 Å. One Si lies 1.28 Å from the sheet's middle plane, in a hollow, with 3 S at 2.12 (×2) and 2.20 Å and 1 Sn at 2.56 Å. Of the host's atoms, these have drawn apart: S–Sn from 2.56 to 3.12 Å, S–Sn from 2.56 to 3.37 Å, S–Sn from 2.56 to 3.50 Å, S–Sn from 2.56 to 3.57 Å and S–Sn from 2.56 to 3.65 Å, among others. The sheet bends by 0.5 Å across the cell."}]}, {"charge": -1, "method": "HSE06", "net_spin_μB": 1, "structure": "One S lies 1.22 Å outwards and 0.48 Å sideways from a site of S, with 2 Sn at 2.42 and 2.47 Å. From it, that site's other neighbours are 1 Sn at 3.43 Å. One Si lies 1.25 Å from the sheet's middle plane, in a hollow, with 3 S at 2.12 (×2) and 2.19 Å and 1 Sn at 2.55 Å. Of the host's atoms, these have drawn apart: S–Sn from 2.56 to 3.26 Å, S–Sn from 2.56 to 3.27 Å, S–Sn from 2.56 to 3.42 Å, S–Sn from 2.56 to 3.57 Å and S–Sn from 2.56 to 3.66 Å, among others. The sheet bends by 0.5 Å across the cell.", "largest_moments_μB": ["Sn 0.28", "S 0.17", "S 0.13", "S 0.11", "S 0.09"], "Bader_charges_e": ["S -0.85", "Si +2.03"], "one_electron_levels_in_the_gap_eV": {"HSE06": ["0.15: up, filled, 91% on S, 8% on Sn", "0.35: up, filled, 92% on S, 6% on Sn", "1.12: up, filled, 65% on S, 34% on Sn", "1.59: up, filled, 67% on S, 32% on Sn", "0.17: down, filled, 91% on S, 8% on Sn", "0.36: down, filled, 92% on S, 6% on Sn", "1.26: down, filled, 65% on S, 33% on Sn", "2.38: down, empty, 65% on S, 34% on Sn"], "r²SCAN+rVV10 with spin–orbit coupling": ["0.00: filled", "0.10 (×2): filled", "0.19 (×2): filled", "0.39 (×2): filled", "1.07: filled", "1.22: filled", "1.48: filled", "1.83: empty"]}, "charge_correction_eV": 0.57, "nearest_atoms": ["S -0.02 0.32 -2.94", "Si 0.40 -0.32 1.00", "Sn 1.35 -0.90 -1.29", "Sn -0.48 2.08 -1.33", "S 1.84 0.83 2.03", "S -0.39 -2.17 1.67", "S -1.23 1.11 0.77", "Sn -2.25 -1.20 -0.81", "S 3.25 -2.14 1.26", "S 1.65 3.22 -1.35", "S 1.38 -3.27 -1.77", "Sn 3.27 2.02 0.31", "S 3.51 0.19 -1.56", "S -4.27 -0.03 -1.97"]}, {"charge": -2, "method": "HSE06", "net_spin_μB": 0, "structure": "One Sn lies 1.23 Å along the normal and 0.19 Å sideways from a site of Sn, with 3 S at 2.42, 2.44 and 2.46 Å and 1 Si at 2.54 Å. From it, that site's other neighbours are 3 S at 3.44, 3.67 and 3.79 Å. One S lies 0.42 Å inwards and 1.04 Å sideways from a site of S, with 1 Si at 2.16 Å and 1 Sn at 2.43 Å. From it, that site's other neighbours are 2 Sn at 3.05 and 3.21 Å. One S lies 1.33 Å outwards and 0.56 Å sideways from a site of S, with 2 Sn at 2.43 and 2.46 Å. From it, that site's other neighbours are 1 Sn at 3.45 Å. One Si lies 1.14 Å along the normal and 1.23 Å sideways from a site of Sn, with 3 S at 2.12 (×2) and 2.16 Å and 1 Sn at 2.54 Å. Of the host's atoms, these have drawn apart: S–Sn from 2.56 to 3.02 Å, S–Sn from 2.56 to 3.40 Å, S–Sn from 2.56 to 3.58 Å and S–Sn from 2.56 to 4.33 Å. The sheet bends by 0.5 Å across the cell.", "Bader_charges_e": ["Sn +1.20", "S -1.09", "S -0.87", "Si +2.05"], "one_electron_levels_in_the_gap_eV": {"HSE06": ["0.10: filled, 92% on S, 8% on Sn", "0.21: filled, 90% on S, 9% on Sn", "0.40: filled, 92% on S, 6% on Sn", "1.12: filled, 64% on S, 35% on Sn", "1.58: filled, 68% on S, 31% on Sn"], "r²SCAN+rVV10 with spin–orbit coupling": ["0.04 (×2): filled", "0.08 (×2): filled", "0.19 (×2): filled", "0.42 (×2): filled", "1.20 (×2): filled", "1.57 (×2): filled"]}, "charge_correction_eV": 2.34, "nearest_atoms": ["Sn 1.30 -0.94 -1.33", "S -1.22 1.04 0.77", "S -0.03 0.34 -2.97", "Si 0.39 -0.39 0.98", "S -0.41 -2.23 1.66", "Sn -0.53 2.06 -1.33", "S 1.84 0.73 2.04", "Sn -2.35 -1.23 -0.94", "S 1.33 -3.31 -1.80", "S 3.47 0.15 -1.57", "S 3.21 -2.20 1.24", "Sn -4.10 2.01 -0.27", "S -0.52 4.29 1.48", "S -4.00 -2.06 0.98", "Sn 3.22 1.98 0.32", "Sn -0.46 -4.21 -0.09", "Sn 3.27 -4.23 -0.10", "Sn 5.06 -1.17 0.01", "S 1.62 3.18 -1.31", "S -4.10 4.30 1.35", "S -6.03 0.88 1.22", "S -2.20 3.57 -2.03"]}], "lowest_neutral_shapes_of_the_search": [{"method": "r²SCAN+rVV10, roughly, in the small cell", "above_the_lowest_eV": 0.0, "net_spin_μB": 0, "structure": "One Si lies 0.69 Å beyond the sheet's outer plane of atoms, in line with a site of Sn along the normal, with 3 S at 2.50 (×2) and 2.57 Å and 1 Sn at 2.58 Å. Of the host's atoms, these have drawn apart: S–Sn from 2.57 to 3.23 Å, S–Sn from 2.57 to 3.24 Å and S–Sn from 2.57 to 3.25 Å."}, {"method": "r²SCAN+rVV10, roughly, in the small cell", "above_the_lowest_eV": 0.04, "net_spin_μB": 0, "structure": "One Si lies 1.36 Å beyond the sheet's outer plane of atoms, in line with a site of S on the sheet's far side along the normal, with 3 S at 2.30 and 2.35 (×2) Å."}, {"method": "r²SCAN+rVV10, roughly, in the small cell", "above_the_lowest_eV": 0.15, "net_spin_μB": 2, "structure": "One Si lies 1.36 Å beyond the sheet's outer plane of atoms, in line with a site of S on the sheet's far side along the normal, with 3 S at 2.33 (×2) and 2.36 Å."}, {"method": "r²SCAN+rVV10, roughly, in the small cell", "above_the_lowest_eV": 0.16, "net_spin_μB": 0, "structure": "One Si lies 1.24 Å beyond the sheet's outer plane of atoms, in line with a site of Sn along the normal, with 3 S at 2.35 Å."}], "the_same_neutral_atoms_as_another_defect": {"lower_by_eV": {"HSE06": 1.48, "r²SCAN+rVV10": 1.26}, "method": "HSE06", "net_spin_μB": 0, "structure": "One Sn lies 2.30 Å along the normal from a site of Sn, with 1 Si at 2.68 Å and 3 S at 2.73 Å. From it, that site's other neighbours are 3 S at 4.16 Å. One Si lies 0.38 Å along the normal from a site of Sn, with 3 S at 2.20 Å and 1 Sn at 2.68 Å. The sheet bends by 0.3 Å across the cell."}, "run_times": ["r²SCAN+rVV10 single point in our DFT code (36 atoms): 12 s on 4 vCPUs (AMD EPYC).", "r²SCAN+rVV10 rough relaxations of the search, up to eight in turn, in our DFT code, 21 runs (37 atoms): 39 to 1,014 s each on 4 vCPUs (AMD EPYC 9755).", "relaxations with a learned potential, and not DFT (37 atoms): 7 s on one shared H100.", "relaxations with the learned potential PET-MAD, and not DFT (37 atoms): 128 s on 16 vCPUs (Intel Xeon).", "r²SCAN+rVV10 single point in our DFT code, 7 runs (108 to 109 atoms): 27 to 178 s each on 16 vCPUs (AMD EPYC, AMD EPYC 9755, Intel Xeon 6975P-C).", "r²SCAN+rVV10 relaxation in our DFT code, 22 runs (109 atoms): 91 to 437 s each on 16 vCPUs (AMD EPYC 9755, Intel Xeon 6975P-C).", "HSE06 single point in our DFT code (108 atoms): 14 s on one H100.", "HSE06 relaxation in our DFT code, 13 runs (109 atoms): 12 to 26 s each on one H100.", "r²SCAN+rVV10 search for a lower electronic state in our DFT code, 6 runs (109 atoms): 167 to 454 s each on 16 vCPUs (AMD EPYC 9755, Intel Xeon 6975P-C, Intel Xeon Platinum 8124M).", "HSE06 search for a lower electronic state in our DFT code, 8 runs (109 atoms): 25 to 39 s each on one H100.", "screened hybrid single point in our DFT code (108 atoms): 26 s on one H200.", "screened hybrid single point with a search for a lower electronic state in our DFT code, 5 runs (109 atoms): 34 to 87 s each on one H100.", "rev-vdW-DF2 single point in our DFT code (108 atoms): 23 s on 16 vCPUs (AMD EPYC).", "rev-vdW-DF2 relaxation with a search for a lower electronic state in our DFT code, 5 runs (109 atoms): 77 to 268 s each on 16 vCPUs (AMD EPYC 9755, Intel Xeon 6975P-C, Intel Xeon Platinum 8375C).", "r²SCAN+rVV10 spin–orbit single point in our DFT code (108 atoms): 13 s on one H200.", "r²SCAN+rVV10 spin–orbit single point with a search for a lower electronic state in our DFT code, 5 runs (109 atoms): 11 to 24 s each on one H100.", "r²SCAN+rVV10 single point in our DFT code (192 atoms): 11 s on one H200.", "r²SCAN+rVV10 relaxation in our DFT code, 5 runs (193 atoms): 20 to 37 s each on one H100."]}